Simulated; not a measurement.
{"formula": "La3CTe2", "space_group": "C2/c", "property": "electric field gradients and quadrupole couplings", "method": {"name": "r²SCAN+rVV10", "program": "dft", "known_error": "In our tests on 74 crystals, 83 quadrupole couplings of various elements lay typically 10% from the measured ones, and within 25% four times in five, though small ones can be far off."}, "notes": ["The gradients are for atoms at rest. Vzz is the tensor's principal value of largest size. A coupling is the size of eQVzz/h, for the isotope's tabulated quadrupole moment Q (Stone, IAEA, INDC(NDS)-0833, 2021). A site's number counts its element's sites in the structure's order.", "Spin–orbit coupling is left out, which can move the gradients at and beside Te. In our tests it moved some heavy elements' by next to nothing, and Bi's in Bi₂Se₃ by over half."], "caution": "Some of these results are doubtful; see the notes after them.", "structure": {"cell": {"a": 14.189, "b": 6.369, "c": 8.227, "beta": 106.74}, "sites": [["La", "4e", 0, 0.0515, 0.25], ["La", "8f", 0.1295, 0.4986, 0.5659], ["C", "4e", 0, 0.4432, 0.25], ["Te", "8f", 0.1792, 0.0017, 0.0893]], "relaxed_in": "r²SCAN+rVV10", "starting_structure": "a calculated one from the Alexandria database"}, "values": {"sites": {"La1": {"Vzz_1e21_V_per_m2": 3.45, "asymmetry": 0.6, "Vzz_axis": "along c", "isotope": "139La", "quadrupole_coupling_size_MHz": 17.2, "highest_NQR_line_MHz": 3.54}, "La2": {"Vzz_1e21_V_per_m2": -7.25, "asymmetry": 0.83, "Vzz_axis": "at 41° to its shortest bond (to C)", "isotope": "139La", "quadrupole_coupling_size_MHz": 36.1, "highest_NQR_line_MHz": 7.17}, "C": {"Vzz_1e21_V_per_m2": 1.16, "asymmetry": 0.18}, "Te": {"Vzz_1e21_V_per_m2": -4.25, "asymmetry": 0.71}}}, "ground_state": {"method": "r²SCAN+rVV10", "program": "dft", "energy_above_hull_meV_per_atom": 90, "magnetic_order": "none"}, "notes_on_the_results": {"notes": ["At C and Te, a coarser mesh of k-points may change the gradient by up to a quarter, or by 0.04 × 10²¹ V/m² where it is small.", "Where the asymmetry is near 1, Vzz's sign and axis say little."]}, "run_times": {"this_property": ["r²SCAN+rVV10 single point with electric field gradients, 2 runs (12 atoms): 10 s (240 k-points) and 16 s (540 k-points) on 16 vCPUs (AMD EPYC)."]}}